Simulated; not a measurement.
{"material": "amorphous Si₅₄B₂₈Ca₁₈ oxide", "family": "silicate glasses and oxynitrides", "design": {"base": "Si", "second": "B", "second_percent": 28, "third": "Ca", "third_percent": 18, "fourth": null, "fourth_percent": 0, "nitrogen": 0}, "nominal_atomic_percent": {"B": 10.45, "Ca": 6.72, "O": 62.69, "Si": 20.15}, "method": "The learned potential PET-MAD-S 1.6 cooled 6 melts of about 99 atoms (starting temperature 3700 to 4300 K) at 100 to 120 K/ps, with its pressure corrected to DFT's, to 45% of their starting temperature, and then to 300 K in a few ps. r²SCAN+rVV10 then relaxed each glass's atoms and volume at 0 K. Springs kept the hot anions from pairing. So fast a quench leaves more disorder than a real glass has, and the composition may really crystallise or unmix. VASP then calculated the cells in r²SCAN+rVV10 at one k-point, without spin. A cell counts as relaxed if no force is over 0.15 eV/Å. A learned potential proposes how the ions follow a strain or a field, and directions in which it slides are pinned. That can leave one cell's modulus a fifth too high. The moduli are Voigt's averages, an upper bound. Neighbours are counted within 1.32 times the cation's usual distance to its three nearest anions, and their means are over the cations. The mean bond length averages each kind of bond's median. The formation energy is from the elements' crystals and molecules, whose runs had their own cutoff and k-meshes, with no correction. The electrons' responses are plain r²SCAN's. The spectrum is of independent electrons on a finer mesh, with the empty bands raised by HSE06's shift. Tauc's line is fitted where α is 30,000 to 200,000 per cm, and no gap is given where it ends well below the cells' lowest transitions. The index is at 633 nm, from ε∞ in a finite field, with that spectrum's dispersion.", "check_against_measurements": {"summary": "Against measurements on dense films and bulk glasses of oxides and oxynitrides, this method's mean error, and its root-mean-square error in a change, were: density 1% low and 5% (45 cases); Young's modulus 18% low and 21% (29 cases); index 1% high and 3% (34 cases); dielectric constant κ 3% low and 37% (76 cases); Tauc gap 13% low and 23% (31 cases, and 1 with no value). Over amorphous materials of all sorts, they were 1% high and 2% for 50 bond lengths, and 1% high and 13% for 53 coordination numbers. No formation energy or thermal conductivity was compared.", "properties": {"density": {"bar": "met", "least_change_taken_as_resolved": "12%"}, "Young's modulus": {"bar": "missed, with an error in a change of 21% (23% among films), against a bar of 11% and 64% for predicting no change", "least_change_taken_as_resolved": "26%"}, "refractive index": {"bar": "missed, with an error in a change of 4.1% among films, against a bar of 3.5% and 19% for predicting no change", "least_change_taken_as_resolved": "7%"}, "dielectric constant κ": {"bar": "missed, with an error in a change of 37% (45% among films), against a bar of 15% and 90% for predicting no change", "least_change_taken_as_resolved": "57%"}, "Tauc gap": {"bar": "missed, with an error in a change of 23%, against a bar of 9% and 39% for predicting no change", "least_change_taken_as_resolved": "26%"}, "mean bond length": {"bar": "missed, with an error in a change of 2.7% among films, against a bar of 2% and 22% for predicting no change", "least_change_taken_as_resolved": "4%"}, "mean coordination number": {"bar": "missed, with an error in a change of 13% (15% among films), against a bar of 10% and 69% for predicting no change", "least_change_taken_as_resolved": "17%"}}}, "density_g_per_cm3": {"mean": 2.377, "standard_error": 0.037, "cells": 6}, "youngs_modulus_gpa": {"mean": 56.54, "standard_error": 1.839, "cells": 6}, "refractive_index": {"mean": 1.534, "standard_error": 0.012, "cells": 4}, "static_dielectric_constant": {"mean": 5.486, "standard_error": 0.199, "cells": 4}, "tauc_gap_ev": {"mean": 7.146, "standard_error": 0.034, "cells": 4}, "mean_coordination": {"mean": 4.122, "standard_error": 0.036, "cells": 6}, "mean_bond_length_angstrom": {"mean": 1.778, "standard_error": 0.01, "cells": 6}, "formation_energy_ev_per_atom": {"mean": -2.931, "standard_error": 0.006, "cells": 6}, "reuss_lower_bound_on_youngs_modulus_gpa": 45.677, "neighbours": {"B": {"O": {"number": 3.129, "median_distance_angstrom": 1.382}}, "Ca": {"O": {"number": 6.025, "median_distance_angstrom": 2.408}}, "O": {"B": {"number": 0.52, "median_distance_angstrom": 1.382}, "Ca": {"number": 0.646, "median_distance_angstrom": 2.408}, "Si": {"number": 1.287, "median_distance_angstrom": 1.622}}, "Si": {"O": {"number": 4.0, "median_distance_angstrom": 1.622}}}, "spectrum": {"note": "Near and below the gap it includes the defect states that so fast a quench leaves.", "photon_energy_ev": [6.1, 6.6, 7.1, 7.6, 8.1, 8.6, 9.1, 9.6, 10.1], "epsilon_2": [0.002, 0.011, 0.041, 0.107, 0.24, 0.532, 0.902, 1.411, 1.78]}, "notes_on_the_results": {"remarks": ["HSE06's highest filled and lowest empty levels at Γ, which may be a defect's, lie 6.14, 6.20, 6.37, 5.70 eV apart in the cells. It puts the six levels on each side of the gap 1.17 eV further apart, on average, than r²SCAN does.", "Tauc's line is fitted to the cells' mean r²SCAN spectrum of independent electrons, raised by that much, where α is 30,000 to 200,000 cm⁻¹. α first reaches 10,000 cm⁻¹ at 7.20 eV and 100,000 cm⁻¹ at 8.50 eV.", "The cells' own indices are 1.500, 1.549, 1.536, 1.551, and those cells' mean density is 2.399 g/cm³."]}, "run_times": ["melt and quench on the learned potential PET-MAD-S 1.6 (with VASP's single points, to correct its pressure), 6 runs (97 to 104 atoms): 5,890 to 6,641 s each on 4 vCPUs (AMD EPYC).", "r²SCAN+rVV10 relaxation in VASP, 6 runs (97 to 104 atoms): 266 to 995 s each on 16 vCPUs (AMD EPYC, Intel Xeon).", "r²SCAN response to a field in VASP, 4 runs (97 to 104 atoms): 1,309 to 2,704 s each on 16 vCPUs (AMD EPYC, Intel Xeon).", "r²SCAN+rVV10 force constants in VASP, 4 runs (97 to 104 atoms): 604 to 1,273 s each on 16 vCPUs (AMD EPYC).", "r²SCAN+rVV10 elastic constants in VASP, 6 runs (97 to 104 atoms): 771 to 1,602 s each on 16 vCPUs (AMD EPYC, Intel Xeon).", "HSE06 levels in VASP, 4 runs (97 to 104 atoms): 116 to 199 s each on 16 vCPUs (AMD EPYC).", "r²SCAN optical spectrum in VASP, 4 runs (97 to 104 atoms): 458 to 947 s each on 16 vCPUs (AMD EPYC, Intel Xeon).", "r²SCAN response to a field in VASP (again, by damped steps, as the Born charges had missed their sum rule) (104 atoms): 3,139 s on 16 vCPUs (AMD EPYC)."]}